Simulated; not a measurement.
{"fragment": "CH3OH", "formula": "CH4O", "covered_by": "O*, 12 in the cell, or 10.7 a nm²", "face": "Mo(110)", "about": "Part of a network of reactions for the thermal atomic layer deposition of Mo on itself. The slab was cut from the crystal at rev-vdW-DF2's lattice (a = 3.149 Å), and is 6.7 Å thick, with its lowest 50% of atoms held. In rev-vdW-DF2's tests of this slab with Cl, CO and an adatom, a finer k-mesh than the energies' moved an energy of adsorption by up to 0.03 eV (1.5%), a wider cell (where the site was the same) by 0.02 eV (0.8%), and more held layers by 0.02 eV (0.9%), where the percentages are of those energies' mean size. ", "method": "Plane-wave PAW DFT in our DFT code. rev-vdW-DF2 made the structures and vibrations, from starts that learned potentials proposed, and r²SCAN+rVV10, optB88-vdW and RPBE are single points on those structures. optB88-vdW is close kin to rev-vdW-DF2, so their agreement shows little. RPBE has no dispersion, so it binds large fragments too weakly, to the slab and to each other. A star marks what is adsorbed. Energies are electronic, with no zero-point energy unless they say so. PET-MAD ran with D3 dispersion. The slab is Mo64, with its lowest 32 atoms held, in a cell of 1.12 nm² by 25 Å, with a dipole correction. Its k-mesh is 2×2 shifted for structures and 3×3 for energies, which are extrapolated from a Gaussian smearing of 0.2 eV. Each energy had a search for lower electronic states. rev-vdW-DF2's also tested for a magnet, and the other methods have spin only where it found one. In a bond or a structure the slab's atoms are marked (s) and the layer's (l), and z is from the slab's highest atom under the layer alone. Atoms count as bonded within 1.22 times the sum of their covalent radii plus 0.1 Å, and hollows of different stacking aren't told apart. Wavenumbers are with the slab held still, so by the reduced mass the stretch of a bond to one of its atoms is too low, by up to about half where that atom is much the lighter. The layer is held still too, so the stretch of a heavy atom's bond to one of its light atoms can be several times too low. The layer's copies are spectators, and whatever the equation names is added to them. Every structure has that same count, which stay whole on the slab but are arranged anew, and its energy is taken against the layer alone, as its own search arranged it, which needn't be the lowest way. What is added can squeeze the spectators into the rest of a small cell, which can cost more than on a wide face at this coverage. Only a metal atom that is added, bare or in a complex, may bond to spectators, and not if one of its ligands is their like. Any other bond to one counts as another species, and so as another step. Whether such a layer would form, or last at a process's temperature, isn't tested here.", "the_layer_alone_in_rev-vdW-DF2": {"copies_by_their_bonds": {"O to 3 Mo": 11, "O to 4 Mo": 1}}, "known_errors": ["Against 9 binding energies of H, O and small molecules on Ru, Rh and Ir, derived from measurements, the mean absolute error was 0.33 eV (29% of the mean size) in rev-vdW-DF2, 0.49 (43%) in r²SCAN+rVV10, 0.33 (29%) in optB88-vdW and 0.29 (25%) in RPBE. In rev-vdW-DF2, all of them were too strong. RPBE's error is mostly that of NH₃ and two alkanes, which it binds too weakly or not at all. In rev-vdW-DF2, 7 differences between them of over 0.2 eV (0.61 on average) were 25% off, and 100% had the right sign. So rev-vdW-DF2 missed our pass mark (0.2 eV and 25%, with differences under 50% off and 85% right in sign). Trends between faces are barely tested. No measured case had a halogen, a precursor or a large ligand, or was on Mo or a compound.", "That check is of clean faces. Among spectators only two values were checked, water's binding among O on Ru and CO's barrier to burning among O on Rh (with 0.44 of a layer, against the measured 0.5), and the mean absolute error was 0.18 eV (20% of the mean size) in rev-vdW-DF2, 0.33 (37%) in r²SCAN+rVV10, 0.18 (21%) in optB88-vdW and 0.27 (30%) in RPBE. These are too few for a pass.", "A lower arrangement may exist. A fragment that is no step's reactant has seldom had such a start.", "Of 161 random states and tops on covered faces, a search twice as long from another seed found one lower by over 0.1 eV for 29 (18%), by 1.12 eV at most, and only a higher one for 25. It found one for 1 of the 2 that had none.", "In 14 random cases with no spin in the narrower cells, VASP's r²SCAN+rVV10 gave the saddles' heights over their two ends within 0.008 eV of this program's on average (1.0% of their mean size), and 0.04 eV at worst."], "search": "The learned potential PET-MAD relaxed 72 starts, and then 32 changes to the lowest. Another learned potential relaxed the lowest again. DFT relaxed 5 of the proposed structures.", "reaction": "CH3OH(g) → CH3OH*", "its_energy_eV": {"covered": {"rev-vdW-DF2": -1.03, "r²SCAN+rVV10": -1.19, "optB88-vdW": -1.09, "RPBE": -0.24, "range": "0.95 eV, 107% of their mean size (0.16 eV without RPBE)", "signs": "agree"}, "clean": {"rev-vdW-DF2": -0.84, "r²SCAN+rVV10": -0.96, "optB88-vdW": -0.87, "RPBE": -0.27}}, "rise_from_the_clean_face_eV": {"rev-vdW-DF2": -0.19, "r²SCAN+rVV10": -0.23, "optB88-vdW": -0.22, "RPBE": 0.03, "range": "0.26 eV, 155% of their mean size (0.04 eV without RPBE)", "signs": "too near zero to tell"}, "in_rev-vdW-DF2": {"bonded": "O to 2 Mo", "bonded_on_the_clean_face": "O to 1 Mo", "bonds_to_the_slab_Å": {"O5–Mo(s)": [2.37, 2.42]}, "own_bonds_Å": {"C1–H2": 1.1, "C1–H3": 1.1, "C1–H4": 1.09, "C1–O5": 1.47, "O5–H6": 0.98}, "bader_charge_e": 0.08, "bader_charges_e": {"C1": 0.39, "H2": 0.05, "H3": 0.06, "H4": 0.09, "O5": -1.1, "H6": 0.58}, "work_function_eV": {"the_layer_alone": 5.94, "with_it": 5.01}, "wavenumbers_cm-1": "61 88 132 181 210 281 498 897 1068 1126 1309 1416 1431 1441 2969 3059 3084 3486", "to_the_nearest_spectators_Å": ["H6–O(l) 2.30", "H4–O(l) 2.33", "H4–O(l) 2.84"], "structure_Å": "C1 0.00 0.00 3.01; H2 -0.80 0.27 3.70; H3 0.99 0.10 3.46; H4 -0.14 -1.02 2.63; O5 -0.08 0.90 1.84; H6 0.04 1.83 2.16; Mo(s) 1.34 0.97 -0.11; Mo(s) -1.32 0.92 -0.18; O(l) 1.87 2.63 1.02; O(l) 0.74 -2.52 1.09; O(l) -1.96 -2.53 1.05"}, "run_times": ["a search for a fragment's layers with the learned potential PET-MAD (89 atoms): 1,288 s on 16 vCPUs (AMD EPYC).", "anneals by molecular dynamics, and relaxations with a learned potential, and not DFT (76 atoms): 125 s on one shared H100.", "relaxations with a learned potential, and not DFT, 2 runs (76 to 82 atoms): 2 s each on one shared H100.", "rev-vdW-DF2 relaxation of a slab in our DFT code, 10 runs (76 to 82 atoms): 40 to 669 s each on 16 vCPUs (AMD EPYC, Intel Xeon).", "rev-vdW-DF2 single point on a slab in our DFT code, with a search for lower electronic states, 4 runs (76 to 82 atoms): 20 to 1,108 s each on 16 vCPUs (AMD EPYC, Intel Xeon).", "a search for a fragment's poses with the learned potential PET-MAD (70 atoms): 112 s on 16 vCPUs (AMD EPYC).", "a search for a fragment's poses among spectators with the learned potential PET-MAD (82 atoms): 244 s on 16 vCPUs (AMD EPYC).", "r²SCAN+rVV10 single point on a slab in our DFT code, with a search for lower electronic states, 2 runs (76 to 82 atoms): 150 to 227 s each on 16 vCPUs (AMD EPYC).", "optB88-vdW single point on a slab in our DFT code, with a search for lower electronic states, 2 runs (76 to 82 atoms): 53 to 68 s each on 16 vCPUs (AMD EPYC).", "RPBE single point on a slab in our DFT code, with a search for lower electronic states, 2 runs (76 to 82 atoms): 35 to 103 s each on 16 vCPUs (AMD EPYC, Intel Xeon).", "rev-vdW-DF2 force constants of an adsorbate by finite differences in our DFT code (82 atoms): 634 s on 16 vCPUs (AMD EPYC)."]}